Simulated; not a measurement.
{"formula": "Rb4Cl3F", "space_group": "Cmmm", "property": "refractive index and optical absorption", "method": {"name": "r²SCAN+rVV10 by independent particles, moved to HSE06's gap, without excitons, local fields, phonons or spin–orbit coupling", "program": "dft", "known_error": "In our tests on 54 crystals with direct gaps over 1.2 eV, it missed the refractive index measured below the gap by 3% on average, while Abbe numbers were about a quarter too high, and absorption near the edge was often only half the measured."}, "notes": ["The onsets rest on HSE06's gap, which is too narrow in such halides, and leave out excitons, which lower a real edge and so take back part of that error. In our tests on five, that gap lay from 1.5 eV under the measured edge of absorption to 0.3 above it.", "The remaining notes are on the crystal's structure and ground state.", "The gap of a halide in r²SCAN+rVV10 is typically 25 to 35% too narrow, by our tests."], "values": {"refractive_index_at_long_wavelengths": 1.53, "electronic_permittivity": 2.34, "refractive_index_at_589_nm": 1.54, "refractive_index_at_589_nm_by_polarisation": {"along a": 1.55, "along b": 1.54, "along c": 1.54}, "birefringence_at_long_wavelengths": 0.004, "birefringence_at_589_nm": 0.004, "abbe_number": 54, "onset_of_direct_absorption_at_1_per_μm_eV": 6.25, "onset_above_band_gap_eV": 0.14, "onset_of_direct_absorption_at_10_per_μm_eV": 7.34, "direct_absorption_at_589_nm_per_μm": 0, "efficiency_of_an_ideal_solar_cell_0.5_μm_thick_by_direct_absorption_percent": 0.0}, "structure": {"cell": {"a": 8.96, "b": 12.643, "c": 4.473}, "sites": [["Rb", "4g", 0.2257, 0, 0], ["Rb", "4j", 0, 0.2327, 0.5], ["Cl", "2c", 0.5, 0, 0.5], ["Cl", "4e", 0.25, 0.25, 0], ["F", "2d", 0, 0, 0.5]], "relaxed_in": "r²SCAN+rVV10", "starting_structure": "a calculated one from the Alexandria database"}, "ground_state": {"method": "r²SCAN+rVV10", "program": "dft", "energy_above_hull_meV_per_atom": 46, "magnetic_order": "none"}, "notes_on_the_results": {"notes": ["Every transition is moved up by 0.84 eV, which makes the least direct gap 6.11 eV, as in HSE06. That is also its band gap.", "The transition across r²SCAN+rVV10's least direct gap, at Γ, is weak: its Kane energy 2|p|²/m is 0.78 eV, as a mean over polarisations (0.00 along a, 0.00 along b and 2.4 along c). The first transition at that point whose mean Kane energy is 1 eV or more lies 0.12 eV higher.", "Some polarisation reaches 1 per μm at 6.15 eV, and at 6.33 eV all of them do, a spread of 0.18 eV. By axis, it is first reached at 6.33 eV along a, 6.25 eV along b and 6.15 eV along c.", "Up to 13 eV, the mean ε₂, smoothed by 0.1 eV, has peaks of 2.4 at 9.0 eV and 3.5 at 11.7 eV."]}, "run_times": {"this_property": ["HSE06 single point with band energies (8 atoms, 45 k-points, bands at 6 k-points): 16 s on 16 vCPUs (Intel Xeon).", "r²SCAN+rVV10 single point with independent-particle optics (8 atoms, 80 k-points, 20-point k-mesh for the optics, 77 bands, k·p interpolation between the k-points): 60 s on 4 vCPUs (Intel Xeon).", "r²SCAN+rVV10 single point with independent-particle optics (8 atoms, 80 k-points, 1 k-point for the optics, 25 empty bands): 28 s on 4 vCPUs (Intel Xeon).", "Together these used 10 vCPU-minutes."]}}